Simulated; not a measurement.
{"formula": "RbH", "space_group": "Fm-3m", "property": "an error bar on a formation energy", "method": {"name": "BEEF-vdW's ensemble, starting from the crystal as relaxed in r²SCAN+rVV10", "program": "VASP 6.6.1", "settings": {"compare": "elements"}, "run_in": "BEEF-vdW", "as_run": ["Energies in BEEF-vdW, by VASP. Each spread is one standard deviation over its ensemble of functionals, with the structures and densities held.", "The crystal was relaxed again in BEEF-vdW, and its volume grew by 9.4%."], "by_quantity": ["formation energy: BEEF-vdW, with its ensemble's spread"], "in_general": "The crystal, its elements and competing phases are relaxed in BEEF-vdW, a trained functional with an ensemble of variants (Wellendorff et al., 2012). Of our 124 nonmagnetic compounds, 65% had a measured enthalpy within one spread. BEEF-vdW's formation enthalpies were 0.18 eV per atom too shallow for insulators, 0.12 for carbides, nitrides and borides, and about right for intermetallics. The spread misses errors that all variants share, as in NiO. VASP gives the energies, their parts, forces and stresses, and ASE makes the ensemble's members from the parts. Our own scripts step the structures to their minima, take differences between phases, and work out the members' spread and shares."}, "notes": ["Energies in BEEF-vdW, by VASP. Each spread is one standard deviation over its ensemble of functionals, with the structures and densities held.", "It wasn't set against any competing phase."], "caution": "Some of these results are doubtful; see the notes after them.", "values": {"formation_energy_in_BEEF-vdW_in_eV_per_atom": "-0.214 (relaxed again to a volume 9% larger than its ground state's)", "spread_of_the_formation_energy_over_BEEF-vdW's_ensemble_in_eV_per_atom": "0.121 (relaxed again to a volume 9% larger than its ground state's)"}, "structure": {"cell": {"a": 5.948}, "sites": [["Rb", "4a", 0, 0, 0], ["H", "4b", 0.5, 0.5, 0.5]], "relaxed_in": "r²SCAN+rVV10", "starting_structure": "a measured one, of the deuterated compound, from the Crystallography Open Database"}, "notes_on_the_results": {"notes": ["The crystal was relaxed again in BEEF-vdW, and its volume grew by 9.4%.", "Formation energy: −0.214 eV per atom, with a spread of 0.121, from bcc Rb (space group Im-3m) and H₂ molecules.", "In BEEF-vdW the crystal relaxed again to a volume 9% larger than its ground state's. So a difference from a value for the ground state's structure may be partly the structure's."], "on_the_method": {"uncertainty_of_the_calculation": {"formation energy": "0.12 eV per atom"}}}, "run_times": {"this_calculation": ["VASP, BEEF-vdW single point (2 atoms, 5×5×5 k-mesh, light settings): 11 s on 16 vCPUs (AMD EPYC).", "The learned potential PET-OMat, finite-difference Hessian to precondition DFT's relaxation, 2 runs (2 atoms): 9 to 10 s each on 4 vCPUs (AMD EPYC).", "VASP, BEEF-vdW relaxation, 2 runs (2 atoms): 33 s (7×7×7 k-mesh, 3 steps) and 38 s (5×5×5 k-mesh, 4 steps) on 16 vCPUs.", "VASP, BEEF-vdW single point with its error ensemble, 3 runs: from 12 s (2 atoms, 7×7×7 k-mesh) to 2.4 min (2 atoms, 1 k-point) on 16 vCPUs, summing to 3.0 min.", "Together these used 72 vCPU-minutes."]}}